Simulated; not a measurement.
{"formula": "ScTiSbO6", "space_group": "P-31c", "property": "Seebeck coefficient against doping and temperature", "of": {"carriers": "electrons"}, "method": {"name": "Boltzmann equation at a constant relaxation time, on r²SCAN's bands with spin–orbit coupling", "program": "The DFT code and BoltzTraP2 26.3.1", "known_error": "In our only tests with gaps over 1 eV in r²SCAN, on three oxides and TiCoSb, whose gaps reach 2.2 eV, it fell short of all 14 measured coefficients, typically by a third. Our checks add no k-points between the lines that a note describes, so a value can occasionally be off by several times what they show, above all where many bands cross near an edge, as in a supercell."}, "notes": ["Each mass is that of one parabolic band with as many electrons and the same conductivity or Seebeck coefficient.", "The values without an axis are for grains of all orientations side by side.", "While one sign of carrier conducts, the coefficient depends on how the relaxation time changes with energy, and not on its length. The second set of values has scattering in proportion to the density of states, which in doped crystals missed measurements by more, nearly always falling short, and sometimes had the wrong sign.", "Doping only moves the Fermi level in the static crystal's bands, which is crude at 10²¹ per cm³. Phonon drag and polarons are left out, and whether the crystal can be so doped or so heated isn't calculated.", "The remaining notes are on the crystal's structure and ground state.", "In a wide-gap oxide of Ti, V, Nb, Ta, Mo or W, the gap in r²SCAN is typically 0 to 15% below the measured edge of absorption, by our tests."], "caution": "Some of these results are doubtful; see the notes after them.", "structure": {"cell": {"a": 5.103, "c": 9.12}, "sites": [["Sc", "2b", 0, 0, 0], ["Ti", "2c", "1/3", "2/3", 0.25], ["Sb", "2d", "2/3", "1/3", 0.25], ["O", "12i", 0.0025, 0.3497, 0.1334]], "relaxed_in": "r²SCAN", "starting_structure": "a calculated one from the Alexandria database"}, "values": {"net_doping_per_cm3": [1e+18, 1e+19, 1e+20, 1e+21], "seebeck_coefficient_microvolt_per_K": {"300 K": [-664, -466, -274, -121], "600 K": [-777, -579, -382, -196], "900 K": [-819, -620, -422, -227]}, "seebeck_coefficient_with_scattering_by_density_of_states_microvolt_per_K": {"300 K": [-593, -395, -202, -37], "600 K": [-697, -499, -302, -120], "900 K": [-756, -558, -360, -169]}, "seebeck_coefficient_by_axis_microvolt_per_K": {"a": {"300 K": [-667, -469, -277, -126], "600 K": [-783, -585, -388, -203], "900 K": [-824, -626, -428, -232]}, "c": {"300 K": [-651, -453, -259, -92], "600 K": [-736, -538, -340, -148], "900 K": [-776, -577, -379, -182]}}, "conductivity_over_relaxation_time_1e18_per_ohm_m_s": {"300 K": [0.016, 0.16, 1.5, 12], "600 K": [0.01, 0.1, 0.99, 8.7], "900 K": [0.0074, 0.074, 0.73, 6.8]}, "conductivity_over_relaxation_time_by_axis_1e18_per_ohm_m_s": {"a": {"300 K": [0.019, 0.19, 1.9, 15], "600 K": [0.013, 0.13, 1.3, 11], "900 K": [0.0098, 0.098, 0.98, 9.1]}, "c": {"300 K": [0.0081, 0.081, 0.78, 5.4], "600 K": [0.0042, 0.042, 0.41, 3.2], "900 K": [0.0025, 0.025, 0.25, 2.1]}}, "fermi_level_above_the_conduction_band_bottom_eV": {"300 K": [-0.13, -0.07, -0.01, 0.07], "600 K": [-0.34, -0.23, -0.1, 0.03], "900 K": [-0.58, -0.4, -0.22, -0.03]}, "conductivity_mass_in_electron_masses": {"300 K": [1.8, 1.8, 1.9, 2.4], "600 K": [2.8, 2.8, 2.8, 3.2], "900 K": [3.8, 3.8, 3.8, 4.2]}, "seebeck_mass_in_electron_masses": {"300 K": [3.8, 3.8, 3.8, 4.5], "600 K": [4.5, 4.5, 4.5, 4.7], "900 K": [4.1, 4.1, 4.1, 4.0]}, "highest_power_factor_over_relaxation_time_1e10_W_per_m_K2_s": {"300 K": 17, "600 K": 34, "900 K": 35}, "doping_at_that_power_factor_per_cm3": {"300 K": 8e+20, "600 K": 1e+21, "900 K": 1e+21}, "seebeck_coefficient_at_that_power_factor_microvolt_per_K": {"300 K": -130, "600 K": -196, "900 K": -227}, "gap_of_these_bands_eV": 3.19}, "ground_state": {"method": "r²SCAN", "program": "dft", "energy_above_hull_meV_per_atom": 58, "magnetic_order": "none"}, "notes_on_the_results": {"notes": ["The bands have a gap of 3.19 eV, against a gap of 3.19 eV without spin–orbit coupling.", "Within 0.3 eV of their bottom, the conduction bands have minima at M (3 valleys), at a point near k = (0.33, 0.33, 0.21) (2 valleys, 0.12 eV higher), at Γ (one valley, 0.13 eV higher) and at A (one valley, 0.15 eV higher). Here k is in the reciprocal axes of the conventional cell. Valleys with a barrier of under 15 meV between them count as one. Where two bands cross, the interpolation can make the crossing look like a valley.", "The sums count the calculated bands' states within 1.2 eV of the band edges, with BoltzTraP2's limit on the Fermi function's argument (fd._FD_XMAX) set to 60. For the second set, our script finds the mean squared velocity at each energy in bins of 0.005 meV, on up to eight randomly shifted k-meshes.", "BoltzTraP2 interpolated the bands from 394 k-points that symmetry leaves distinct, and misses further points near the edges by about 2 meV. The crystal's lattice planes lie up to 9.1 Å apart, so each k-point near a band edge was put on a line of 16 across the zone, at right angles to those planes. As a check, the sums were repeated with lines of half as many, and with a Fourier series that is smoother from one line to the next, each time with other random shifts. That changes the given tables of Seebeck coefficients and conductivities by 3% or less, with a coefficient's size taken as at least 86 μV/K and at most 500.", "The highest power factor is sought among the dopings of 10¹⁷ to 10²¹ per cm³ that give the coefficient the carriers' own sign, and leave the Fermi level within 0.5 eV of the gap. At 600 and 900 K it is still rising at one of those limits."]}, "run_times": {"this_property": ["r²SCAN+SOC single point with band energies, 3 runs (18 atoms, 48 k-points): from 12 s (bands at 6 k-points) to 63 s (bands at 165 k-points) on 16 vCPUs (Intel Xeon), summing to 90 s.", "r²SCAN+SOC single point with band energies (18 atoms, 48 k-points, bands at 234 k-points): 55 s on 16 vCPUs (Intel Xeon).", "BoltzTraP2, band interpolation and Boltzmann transport, 3 runs (18 atoms, 16 bands): from 40 s (210 irreducible k-points) to 48 s (394 irreducible k-points) on 4 vCPUs (Intel Xeon), summing to 2.2 min.", "BoltzTraP2, band interpolation and search for valleys (18 atoms, 16 bands, 166 irreducible k-points): 2 s on 4 vCPUs (AMD EPYC).", "Together these used 48 vCPU-minutes."]}}